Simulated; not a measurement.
{"formula": "TbScO3", "space_group": "Pnma", "property": "dielectric response", "method": {"name": "r²SCAN perturbation theory, at 0 K", "program": "our DFT code", "known_error": "In our tests against measurements, in r²SCAN, electronic permittivities under 5, in transition metals' compounds, were typically 10% off (4 crystals), and static ones from 20 to 40 were 16% off (20, mostly measured at room temperature); in oxides with 4f in the core, three electronic ones were within 7% and four static ones under 30 were 1 to 22% off."}, "notes": ["The indices and the reflectance, at normal incidence, hold well below the gap and above the vibrations, and the polarisability is by Clausius and Mossotti's relation. A single permittivity is a mean over directions, and the single index and the reflectance follow from the mean electronic permittivity. The principal indices are listed lowest first, and the birefringence is their spread.", "Tensors have x along a and y in the plane of a and b, and a Born tensor is that of the atom at its site's listed position, with a row for each direction of the field. An element's sites are numbered in the structure's order.", "The listed frequencies are harmonic, at Γ and transverse, with each degenerate set given once. Stability away from Γ wasn't calculated.", "The remaining notes are on the crystal's structure and ground state.", "Tb is calculated as trivalent, with its 4f electrons held in the core, so their moment and levels are left out. Its PAW file is pslibrary's, regenerated with an added f projector that was set by agreement with VASP.", "Tb's filled 4f level can really lie above the anions' bands, and narrow the gap greatly.", "The gap in r²SCAN is usually too narrow, unless a real 4f level lies inside it."], "caution": "The crystal's structure or ground state is in some doubt; see the notes after the results.", "values": {"static_permittivity": 24.5, "electronic_permittivity": 4.39, "ionic_permittivity": 20.2, "refractive_index": 2.1, "principal_refractive_indices": [2.058, 2.112, 2.116], "birefringence": 0.057, "reflectance_below_the_gap": 0.125, "electronic_polarisability_Å3_per_formula_unit": 7.8, "static_permittivity_tensor": [[20.9, 0, 0], [0, 28.6, 0], [0, 0, 24.2]], "electronic_permittivity_tensor": [[4.46, 0, 0], [0, 4.24, 0], [0, 0, 4.48]], "born_charges_e": [{"site": "Tb", "mean": 3.83, "tensor": [[3.99, 0, 0.12], [0, 3.47, 0], [0.24, 0, 4.03]]}, {"site": "Sc", "mean": 3.98, "tensor": [[4.06, -0.12, 0.09], [-0.14, 3.88, 0.07], [0.17, 0.21, 3.99]]}, {"site": "O1", "mean": -2.61, "tensor": [[-2.2, 0, -0.45], [0, -2.99, 0], [-0.41, 0, -2.66]]}, {"site": "O2", "mean": -2.6, "tensor": [[-2.93, 0.21, 0.41], [0.23, -2.18, 0.03], [0.39, -0.01, -2.68]]}], "infrared_active_frequencies_cm-1": [99, 112, 122, 171, 192, 199, 242, 286, 289, 290, 302, 340, 345, 347, 371, 382, 385, 434, 440, 470, 477, 500, 502, 542, 562], "permittivity_that_each_adds": [0.3, 0.33, 5.17, 3.23, 0.0, 1.67, 0.53, 1.49, 0.5, 1.34, 0.04, 0.09, 1.56, 0.4, 0.25, 0.98, 0.88, 0.43, 0.46, 0.02, 0.15, 0.17, 0.0, 0.13, 0.03], "other_optical_frequencies_cm-1": [82, 106, 113, 115, 117, 127, 157, 160, 221, 225, 250, 251, 296, 310, 325, 337, 354, 380, 387, 435, 438, 451, 461, 471, 472, 492, 507, 508, 543, 609, 664, 669], "highest_polar_longitudinal_frequency_cm-1": 693}, "measured": ["The measured electronic permittivity is 4.2, at or above room temperature, by infrared reflectivity, on a single crystal (Kamba et al., arXiv:1208.2119, 2012).", "Measured: electronic permittivity 4.2 (single crystal, oscillator fit of polarized infrared reflectivity).", "Measured on TbScO3 (Pnma): refractive index 2.11 (film, ellipsometry at 400 nm).", "Measured on TbScO3 (amorphous): static permittivity 26 (thin film on Si, EOT plots)."], "structure": {"cell": {"a": 5.726, "b": 7.915, "c": 5.434}, "sites": [["Tb", "4c", 0.063, 0.25, 0.4802], ["Sc", "4a", 0, 0, 0], ["O", "4c", 0.4464, 0.25, 0.627], ["O", "8d", 0.1945, 0.5664, 0.6919]], "relaxed_in": "r²SCAN", "starting_structure": "a measured one from the Crystallography Open Database"}, "ground_state": {"method": "r²SCAN", "program": "our DFT code", "energy_above_hull_meV_per_atom": 4, "magnetic_order_without_4f_moments": "none"}, "notes_on_the_results": {"notes": ["Of the 20.2 that the ions add to the mean permittivity, 5.17 comes from the vibration at 122 cm⁻¹ (kinetic energy 71% O, 19% Tb and 11% Sc), 3.23 from that at 171 cm⁻¹ (55% O, 29% Tb and 17% Sc) and 1.67 from that at 199 cm⁻¹ (43% O, 32% Tb and 26% Sc). The lowest vibration that adds 0.1 or more is at 99 cm⁻¹ (82% Tb and 12% Sc), and adds 0.30. The polar vibrations' mean frequency, weighted by what each adds and taken over inverse squares, is 177 cm⁻¹.", "The lowest optical vibration's kinetic energy is 72% Tb and 22% O, and the highest one's 100% O.", "The structure's symmetry forbids piezoelectricity.", "The remaining notes are on the crystal's structure and ground state.", "Only estimates put some other structures of this formula higher, so one may still be lower. They rest partly on a stored DFT result in VASP's r²SCAN, shifted by a fit to the scale of our DFT code's r²SCAN, and partly on a structure that a learned potential relaxed, and DFT didn't."]}, "run_times": {"this_property": ["Our DFT code, r²SCAN DFPT Γ-point phonons, permittivity and Born charges with their ground state (20 atoms, 36 k-points, 144-point k-mesh for the field's response in a reduced basis): 4.5 min on 16 vCPUs (AMD EPYC)."]}}